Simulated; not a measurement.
{"formula": "TiNi3", "space_group": "P6_3/mmc", "property": "an error bar on a formation energy", "method": {"name": "BEEF-vdW's ensemble, starting from the crystal as relaxed in r²SCAN", "program": "VASP 6.6.1", "settings": {"compare": "elements"}, "run_in": "BEEF-vdW", "as_run": ["Energies in BEEF-vdW, by VASP. Each spread is one standard deviation over its ensemble of functionals, with the structures and densities held.", "The crystal was relaxed again in BEEF-vdW, without spin, as its ground state had no moments, and its volume grew by 4.9%."], "by_quantity": ["formation energy: BEEF-vdW, with its ensemble's spread"], "in_general": "The crystal, its elements and competing phases are relaxed in BEEF-vdW, which has an ensemble of variants (Wellendorff et al., 2012). All variants are GGAs with the same dispersion, so their spread misses shared errors. Of our 124 nonmagnetic compounds, 65% had a measured enthalpy within one spread. BEEF-vdW's formation enthalpies averaged 0.18 eV per atom too shallow for insulators, 0.12 for carbides, nitrides and borides, and about right for intermetallics. VASP gives the energies, their parts, forces and stresses, and ASE makes the ensemble's members from the parts. Our own scripts step the structures to their minima, take differences between phases, and work out the members' spread and shares."}, "notes": ["Energies in BEEF-vdW, by VASP. Each spread is one standard deviation over its ensemble of functionals, with the structures and densities held.", "It wasn't set against any competing phase."], "values": {"formation_energy_in_BEEF-vdW_in_eV_per_atom": -0.472, "spread_of_the_formation_energy_over_BEEF-vdW's_ensemble_in_eV_per_atom": 0.04}, "structure": {"cell": {"a": 5.053, "c": 8.237}, "sites": [["Ti", "2a", 0, 0, 0], ["Ti", "2c", "1/3", "2/3", 0.25], ["Ni", "6g", 0.5, 0, 0], ["Ni", "6h", 0.8278, 0.6556, 0.25]], "relaxed_in": "r²SCAN", "starting_structure": "a measured one from the Crystallography Open Database"}, "notes_on_the_results": {"notes": ["The crystal was relaxed again in BEEF-vdW, without spin, as its ground state had no moments, and its volume grew by 4.9%.", "Formation energy: −0.472 eV per atom, with a spread of 0.040, from hcp Ti (space group P6_3/mmc) and ferromagnetic fcc Ni (space group Fm-3m)."], "on_the_method": {"uncertainty_of_the_calculation": {"formation energy": "0.04 eV per atom"}}}, "run_times": {"this_calculation": ["VASP, BEEF-vdW single point, 2 runs (16 atoms): 94 s (48 k-points, light settings) and 3.8 min (320 k-points) on 32 vCPUs.", "The learned potential PET-OMat, finite-difference Hessian to precondition DFT's relaxation, 2 runs (16 atoms): 12 s each on 4 vCPUs (AMD EPYC).", "VASP, BEEF-vdW relaxation, 2 runs (16 atoms, 4 steps): 13 min (144 k-points) and 17 min (320 k-points) on 32 vCPUs (AMD EPYC).", "VASP, BEEF-vdW single point with its error ensemble (16 atoms, 320 k-points): 6.1 min on 32 vCPUs (AMD EPYC).", "VASP, BEEF-vdW single point with its error ensemble, 2 runs: 30 s (2 atoms, 3,888 k-points) and 40 s (1 atom, 21×21×21 k-mesh, spin-polarised) on 16 vCPUs (AMD EPYC).", "Together these used 23 vCPU-hours."]}}